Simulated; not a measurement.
{"formula": "PbPuV2O8", "space_group": "C2/m", "property": "Bader charges", "method": {"name": "r²SCAN+U (U = 1 eV on Pu and 1 eV on V), with Bader's analysis of the density", "program": "our DFT code", "known_error": "In our tests on over 100 crystals, our DFT code's and VASP's mean charges of an element differed by 0.01 e in the median, and by about 0.3 e at most, in perchlorates, where our DFT code's match a calculation with all the electrons."}, "notes": ["Sites are numbered by element in the order of the structure's list, and are given only where an element's atoms differ by 0.05 e or more.", "A Bader charge is not an oxidation state: in a salt it's usually smaller, and in an alloy it also counts how the atoms share the space.", "Our own script averages the atoms' charges, and gives any maximum of the density on a bond between two like atoms of a non-metal or metalloid to those atoms.", "The values leave out spin–orbit coupling.", "The remaining notes are on the crystal's structure and ground state.", "r²SCAN+U can choose the wrong magnetic order, or give one to a crystal that really has none."], "caution": "The crystal's structure or ground state is in some doubt; see the notes after the results.", "values": {"mean_charges_e": {"Pb": 1.56, "Pu": 2.6, "V": 2.28, "O": -1.09}, "charges_of_unlike_sites_e": {"O1": -1.07, "O2": -0.98, "O3": -1.15}, "mean_basin_volumes_Å3": {"Pb": 22.2, "Pu": 16.5, "V": 7.7, "O": 17.3}}, "structure": {"cell": {"a": 8.76, "b": 5.85, "c": 7.658, "beta": 89.97}, "sites": [["Pb", "2a", 0, 0, 0], ["Pu", "2c", 0, 0, 0.5], ["V", "4i", 0.3699, 0, 0.26], ["O", "4i", 0.2437, 0, 0.4298], ["O", "4i", 0.2826, 0, 0.0697], ["O", "8j", 0.0212, 0.2495, 0.7225]], "relaxed_in": "r²SCAN+U (U = 1 eV on Pu and 1 eV on V)", "starting_structure": "a calculated one from the Alexandria database"}, "ground_state": {"method": "r²SCAN+U", "program": "our DFT code", "energy_above_hull_meV_per_atom": 28, "magnetic_order": "ferromagnetic", "kind_of_order_is_decided_in_this_method": false}, "notes_on_the_results": {"notes": ["The remaining notes are on the crystal's structure and ground state.", "Another structure of this formula, one built by analogy with a form of PbThV₂O₈, in space group I-4m2, lies 15 meV per atom below the crystal.", "The ground state's moments on plutonium are the spins alone, without the orbital moments that spin–orbit coupling brings. The real moments on plutonium, and their order, may be quite different, or they may vanish.", "The magnetic order is undecided, since the lowest states are too close to rank with confidence."]}, "run_times": {"this_property": ["Our DFT code, r²SCAN+U single point with Bader charges (12 atoms, 256 k-points, spin-polarised): 44 s on 16 vCPUs (Intel Xeon)."]}}